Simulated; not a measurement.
{"material": "amorphous Ga₀.₆Hf₀.₄O₁.₇ on AlGaAs₂", "family": "amorphous insulators on silicon, germanium and other cubic channels", "design": {"channel": "AlGaAs2", "host": "Ga", "guest": "Hf", "share": 0.4, "nitrogen": 0}, "what": "one periodic stack of amorphous Ga₀.₆Hf₀.₄O₁.₇ and AlGaAs₂(001), with two interfaces", "formula": "Al24Ga56Hf21As40O102", "method": "A stack is periodic, with two abrupt interfaces on AlGaAs₂(001), and has no native oxide, interlayer, hydrogen or fixed charge. Both of the channel's faces end in Al and Ga. The insulator has just enough extra anions to take the electrons of the faces' cut bonds. The channel is an unstrained, ordered cell of eight atoms, and not a random alloy. The insulator was melted and quenched between the faces by the learned potential PET-MAD, with every mass set to 25 u, under restraints that keep the channel whole, its back bonds free of anions, the anions apart and the film unpolarised. Then r²SCAN relaxed it for up to about eight steps at one k-point, with the channel's inner planes held, and lined up the two sides by the potentials at their atoms. The insulator's edges are medians over 6 cells of the glass alone, which PET-MAD quenched and r²SCAN relaxed. They are from PBE0 with 1/ε∞ of exact exchange, in one snapshot of PET-MAD's zero-point and 300 K vibrations. The channel's edges are HSE06's at r²SCAN's lattice, with the valence edge raised as spin–orbit coupling raises r²SCAN's. The code is our DFT code, but for the channel's lattice and spin–orbit shift and the glass's ε∞, which are VASP's.", "check_against_measurements": {"summary": "This method failed its check, against internal photoemission from one group on 12 channels and photoemission from seven groups on silicon. Between channels, a change in the insulator's conduction edge over the channel's valence edge was 0.68 eV off (root mean square), where 0.5 was allowed and predicting no change gives 0.70. A change of insulator was 0.69 eV off for electrons, against 0.64, and 0.87 for holes, against 0.92. Without silica, both were about twice as far off as predicting no change. Against internal photoemission, the conduction edges of insulators other than silica lay 0.5 eV too low on silicon, on average, and 0.5 eV too high on germanium. Barriers for holes were 0.7 eV too high on average, and Al₂O₃'s and HfO₂'s on silicon 0.9 to 2.3 eV too high. Nine of the alloy channels weren't compared, SiGe among them. The channel's gap, which the barrier for electrons subtracts, is unchecked, as are the density, the permittivity and the bonds.", "properties": {}}, "caveats": ["The potential feels no long-range field, and it sets where the ions near the interface end up, and so the interface's dipole. Melting eight pairs again in r²SCAN moved their mean barriers by up to 0.7 eV, and the standard errors leave that out.", "A stack has a gap if r²SCAN gives it over 0.3 eV at its one k-point. The others are averaged in, and the mean is unsound if they are the majority.", "By our own rule, a cell is partly crystallised if its cations' strongest Bragg peak is over half a perfect crystal's. Glassy ones have 0.15 to 0.4 of it, and some lie between.", "The hybrid's gaps of these glasses can miss those of real films by about 2 eV either way. Silica's is 9.9 eV against a measured 8.9 (Afanas'ev and Stesmans, 2000)."], "this_stack": {"electron_barrier_ev": 0.503, "hole_barrier_ev": 3.09, "r2scan_gap_at_one_k_point_ev": 1.762}, "mean_of_all_stacks": {"electron_barrier_ev": 0.3, "hole_barrier_ev": 3.294, "percent_with_a_gap": 100.0}, "partly_crystallised": false, "strongest_bragg_peak_of_the_cations": 0.267, "mean_atom_of_the_channel_faces": {"bonds_to_insulator_anions": 2.125, "bonds_to_insulator_cations": 0.125, "bonds_along_the_face": 0.0, "share_with_under_four_bonds": 0.0}, "largest_force_left_ev_angstrom": 0.084, "quench_ps": 14.1, "structure_from_learned_potential": {"lattice_angstrom": [[11.347, 0.0, 0.0], [0.0, 11.347, 0.0], [0.0, 0.0, 32.28]], "sites_fractional": [["Al", 0.978, 0.0048, 0.4511], ["Ga", 0.2928, 0.2497, 0.4389], ["Al", 0.9831, 0.4769, 0.434], ["Ga", 0.249, 0.7969, 0.4365], ["Al", 0.4748, 0.9857, 0.4548], ["Ga", 0.7607, 0.2672, 0.4163], ["Al", 0.4452, 0.4895, 0.4481], ["Ga", 0.7814, 0.761, 0.4402], ["As", 0.1367, 0.3665, 0.3966], ["As", 0.3954, 0.1131, 0.3957], ["As", 0.1087, 0.8912, 0.3927], ["As", 0.3651, 0.635, 0.4], ["As", 0.6027, 0.3929, 0.3953], ["As", 0.8838, 0.1133, 0.3905], ["As", 0.622, 0.8751, 0.4049], ["As", 0.881, 0.6252, 0.3927], ["Al", 0.0059, 0.2497, 0.3512], ["Ga", 0.249, 0.0006, 0.3516], ["Al", 0.005, 0.7528, 0.35], ["Ga", 0.2498, 0.5022, 0.353], ["Al", 0.5023, 0.2518, 0.3506], ["Ga", 0.7449, 0.9933, 0.3529], ["Al", 0.5031, 0.7507, 0.3553], ["Ga", 0.7453, 0.5039, 0.3512], ["As", 0.1246, 0.125, 0.3076], ["As", 0.3754, 0.375, 0.3076], ["As", 0.1246, 0.625, 0.3076], ["As", 0.3754, 0.875, 0.3076], ["As", 0.6246, 0.125, 0.3076], ["As", 0.8754, 0.375, 0.3076], ["As", 0.6246, 0.625, 0.3076], ["As", 0.8754, 0.875, 0.3076], ["Al", 0.0, 0.0, 0.2636], ["Ga", 0.25, 0.25, 0.2636], ["Al", 0.0, 0.5, 0.2636], ["Ga", 0.25, 0.75, 0.2636], ["Al", 0.5, 0.0, 0.2636], ["Ga", 0.75, 0.25, 0.2636], ["Al", 0.5, 0.5, 0.2636], ["Ga", 0.75, 0.75, 0.2636], ["As", 0.1246, 0.375, 0.2197], ["As", 0.3754, 0.125, 0.2197], ["As", 0.1246, 0.875, 0.2197], ["As", 0.3754, 0.625, 0.2197], ["As", 0.6246, 0.375, 0.2197], ["As", 0.8754, 0.125, 0.2197], ["As", 0.6246, 0.875, 0.2197], ["As", 0.8754, 0.625, 0.2197], ["Al", 0.0, 0.25, 0.1758], ["Ga", 0.25, 0.0, 0.1758], ["Al", 0.0, 0.75, 0.1758], ["Ga", 0.25, 0.5, 0.1758], ["Al", 0.5, 0.25, 0.1758], ["Ga", 0.75, 0.0, 0.1758], ["Al", 0.5, 0.75, 0.1758], ["Ga", 0.75, 0.5, 0.1758], ["As", 0.1246, 0.125, 0.1318], ["As", 0.3754, 0.375, 0.1318], ["As", 0.1246, 0.625, 0.1318], ["As", 0.3754, 0.875, 0.1318], ["As", 0.6246, 0.125, 0.1318], ["As", 0.8754, 0.375, 0.1318], ["As", 0.6246, 0.625, 0.1318], ["As", 0.8754, 0.875, 0.1318], ["Al", 0.0092, 0.9937, 0.0869], ["Ga", 0.2503, 0.2518, 0.0849], ["Al", 0.006, 0.4969, 0.0869], ["Ga", 0.2534, 0.7495, 0.084], ["Al", 0.4986, 0.0015, 0.085], ["Ga", 0.7532, 0.2464, 0.0887], ["Al", 0.5022, 0.4957, 0.0897], ["Ga", 0.7542, 0.7491, 0.0883], ["As", 0.1294, 0.381, 0.0391], ["As", 0.3778, 0.1299, 0.0381], ["As", 0.1236, 0.871, 0.0366], ["As", 0.3955, 0.6226, 0.044], ["As", 0.618, 0.3637, 0.0457], ["As", 0.8953, 0.1362, 0.0459], ["As", 0.6364, 0.8793, 0.0428], ["As", 0.8853, 0.6276, 0.0447], ["Al", 0.0331, 0.229, 0.994], ["Ga", 0.2355, 0.0206, 0.9942], ["Al", 0.9693, 0.7669, 0.9906], ["Ga", 0.2712, 0.5069, 0.9958], ["Al", 0.4803, 0.28, 0.9927], ["Ga", 0.7834, 0.0002, 0.0052], ["Al", 0.5627, 0.7102, 0.0023], ["Ga", 0.7515, 0.4912, 0.0104], ["O", 0.8356, 0.331, 0.8073], ["O", 0.1734, 0.7699, 0.4893], ["O", 0.994, 0.6755, 0.9491], ["Ga", 0.6935, 0.0871, 0.7605], ["O", 0.3486, 0.2409, 0.7953], ["O", 0.2341, 0.2628, 0.7062], ["Ga", 0.6863, 0.4883, 0.6338], ["Hf", 0.5571, 0.2919, 0.8893], ["Ga", 0.9656, 0.6315, 0.8534], ["Ga", 0.2137, 0.3926, 0.513], ["Ga", 0.6046, 0.1928, 0.6156], ["O", 0.007, 0.9758, 0.6308], ["O", 0.6223, 0.6741, 0.8828], ["O", 0.2165, 0.0014, 0.5538], ["O", 0.1945, 0.3907, 0.7746], ["Ga", 0.9557, 0.5497, 0.671], ["O", 0.2111, 0.5485, 0.5299], ["O", 0.4805, 0.147, 0.8631], ["O", 0.44, 0.7196, 0.8226], ["Ga", 0.3312, 0.6217, 0.5613], ["O", 0.9709, 0.6962, 0.5437], ["O", 0.5766, 0.4005, 0.8337], ["O", 0.6741, 0.6179, 0.9803], ["O", 0.8952, 0.8752, 0.4647], ["Ga", 0.3919, 0.2136, 0.5411], ["O", 0.0517, 0.2112, 0.7742], ["Ga", 0.8211, 0.2018, 0.8425], ["O", 0.7418, 0.1358, 0.7059], ["Hf", 0.5878, 0.455, 0.5361], ["Hf", 0.1343, 0.1348, 0.513], ["O", 0.2059, 0.8385, 0.6586], ["O", 0.5383, 0.0385, 0.7689], ["Ga", 0.5971, 0.5487, 0.7167], ["O", 0.7483, 0.4326, 0.505], ["O", 0.1199, 0.6114, 0.8726], ["O", 0.0229, 0.1267, 0.5646], ["Hf", 0.8404, 0.5591, 0.5346], ["O", 0.719, 0.0836, 0.6212], ["O", 0.8805, 0.6241, 0.7146], ["O", 0.7, 0.5575, 0.5719], ["O", 0.8342, 0.9213, 0.555], ["O", 0.4438, 0.501, 0.5726], ["Hf", 0.2961, 0.4465, 0.7211], ["O", 0.5466, 0.2378, 0.9469], ["O", 0.3395, 0.5274, 0.8208], ["Ga", 0.1245, 0.6023, 0.9303], ["O", 0.0816, 0.3042, 0.4958], ["Ga", 0.2949, 0.3521, 0.9242], ["O", 0.7788, 0.4121, 0.9585], ["O", 0.2405, 0.8347, 0.8803], ["O", 0.5831, 0.4672, 0.9081], ["Ga", 0.2934, 0.3738, 0.8276], ["O", 0.9931, 0.5378, 0.4841], ["O", 0.0735, 0.8971, 0.7198], ["Ga", 0.1227, 0.0453, 0.6006], ["O", 0.7579, 0.9082, 0.8833], ["O", 0.3478, 0.3904, 0.66], ["Hf", 0.3467, 0.0283, 0.886], ["O", 0.7813, 0.0899, 0.9539], ["O", 0.2425, 0.6678, 0.9644], ["Hf", 0.2615, 0.9281, 0.7107], ["Hf", 0.721, 0.5625, 0.9206], ["Ga", 0.2753, 0.8731, 0.5215], ["O", 0.1225, 0.1211, 0.9713], ["O", 0.7725, 0.1905, 0.5452], ["O", 0.1558, 0.3336, 0.8558], ["O", 0.9844, 0.1178, 0.7036], ["O", 0.3077, 0.1633, 0.4912], ["O", 0.9396, 0.1172, 0.4923], ["Ga", 0.0919, 0.6449, 0.5094], ["Hf", 0.3498, 0.7829, 0.9325], ["O", 0.0428, 0.418, 0.6818], ["O", 0.9802, 0.9744, 0.8015], ["Ga", 0.6093, 0.8366, 0.8763], ["O", 0.6308, 0.2542, 0.7614], ["O", 0.9472, 0.7944, 0.8522], ["Ga", 0.8573, 0.9658, 0.9232], ["O", 0.8515, 0.5571, 0.882], ["Hf", 0.4904, 0.5562, 0.8591], ["Hf", 0.0911, 0.1629, 0.9018], ["Ga", 0.8535, 0.3397, 0.603], ["O", 0.3823, 0.839, 0.7389], ["O", 0.4598, 0.4783, 0.7338], ["Ga", 0.4517, 0.122, 0.8063], ["Ga", 0.6457, 0.2732, 0.7047], ["Hf", 0.8822, 0.2957, 0.5002], ["O", 0.1796, 0.4527, 0.9443], ["O", 0.1216, 0.0129, 0.4718], ["O", 0.4471, 0.1738, 0.5954], ["Ga", 0.0379, 0.0357, 0.7521], ["O", 0.2911, 0.6073, 0.6175], ["O", 0.3748, 0.3831, 0.975], ["Hf", 0.0929, 0.9035, 0.8458], ["O", 0.0367, 0.6829, 0.6519], ["Ga", 0.2148, 0.2134, 0.7621], ["Hf", 0.782, 0.785, 0.7229], ["Hf", 0.0267, 0.3464, 0.8124], ["Hf", 0.4744, 0.8647, 0.7894], ["O", 0.7359, 0.2157, 0.4692], ["Ga", 0.6402, 0.1632, 0.5089], ["O", 0.5415, 0.0454, 0.498], ["O", 0.7056, 0.5203, 0.7672], ["O", 0.4964, 0.7684, 0.9606], ["O", 0.7648, 0.9362, 0.7544], ["O", 0.5544, 0.5661, 0.6518], ["O", 0.2058, 0.0515, 0.7538], ["Hf", 0.8469, 0.0593, 0.661], ["O", 0.969, 0.2559, 0.9442], ["O", 0.3589, 0.7721, 0.552], ["O", 0.834, 0.739, 0.7823], ["O", 0.852, 0.4924, 0.6306], ["O", 0.6812, 0.3401, 0.6034], ["O", 0.6357, 0.8563, 0.8192], ["O", 0.2562, 0.2916, 0.5544], ["O", 0.2714, 0.1931, 0.9139], ["Hf", 0.8162, 0.8922, 0.817], ["O", 0.2374, 0.5952, 0.7038], ["O", 0.3684, 0.6382, 0.8938], ["O", 0.4713, 0.8981, 0.8944], ["O", 0.9977, 0.0047, 0.8991], ["Ga", 0.8568, 0.5796, 0.77], ["O", 0.3916, 0.3833, 0.8792], ["O", 0.8528, 0.8793, 0.6752], ["Hf", 0.2645, 0.6865, 0.8398], ["O", 0.5335, 0.2259, 0.6671], ["O", 0.9183, 0.2276, 0.6366], ["O", 0.7354, 0.2507, 0.8884], ["O", 0.1828, 0.0577, 0.86], ["O", 0.8726, 0.8828, 0.9738], ["O", 0.3462, 0.0505, 0.6797], ["O", 0.3017, 0.9595, 0.9457], ["Hf", 0.3538, 0.2034, 0.6537], ["Ga", 0.8059, 0.255, 0.941], ["O", 0.7785, 0.6959, 0.4956], ["Ga", 0.8787, 0.0676, 0.5472], ["O", 0.3776, 0.978, 0.8224], ["O", 0.6901, 0.423, 0.6906], ["O", 0.5359, 0.2826, 0.5264], ["O", 0.761, 0.079, 0.8147], ["O", 0.1648, 0.7896, 0.8064], ["Ga", 0.2023, 0.6771, 0.6575], ["Ga", 0.4171, 0.5082, 0.6307], ["O", 0.9179, 0.3961, 0.5546], ["O", 0.6322, 0.7078, 0.7182], ["O", 0.8871, 0.3587, 0.4413], ["O", 0.9741, 0.5298, 0.8049], ["Ga", 0.0258, 0.8481, 0.6671], ["O", 0.1803, 0.1725, 0.6319], ["O", 0.9731, 0.2224, 0.858], ["Hf", 0.0662, 0.2492, 0.6741], ["Ga", 0.8766, 0.8143, 0.5184], ["Ga", 0.6839, 0.3798, 0.7927], ["O", 0.3318, 0.3929, 0.4679], ["O", 0.3556, 0.8943, 0.4695], ["O", 0.5196, 0.5392, 0.4907]]}, "structure_after_r2scan": {"lattice_angstrom": [[11.347, 0.0, 0.0], [0.0, 11.347, 0.0], [0.0, 0.0, 32.28]], "sites_fractional": [["Al", 0.9731, 0.0091, 0.4504], ["Ga", 0.2868, 0.254, 0.4398], ["Al", 0.9805, 0.4798, 0.4345], ["Ga", 0.2459, 0.7989, 0.4366], ["Al", 0.474, 0.9863, 0.4546], ["Ga", 0.7548, 0.2719, 0.4175], ["Al", 0.4408, 0.4934, 0.4493], ["Ga", 0.779, 0.7628, 0.4405], ["As", 0.1336, 0.3675, 0.3971], ["As", 0.3911, 0.1159, 0.3971], ["As", 0.1059, 0.8933, 0.3929], ["As", 0.361, 0.6378, 0.4007], ["As", 0.5976, 0.3954, 0.3959], ["As", 0.8772, 0.1183, 0.3912], ["As", 0.62, 0.8747, 0.4052], ["As", 0.8784, 0.6275, 0.3932], ["Al", 0.0042, 0.2494, 0.3513], ["Ga", 0.2486, 0.0014, 0.3518], ["Al", 0.0041, 0.7525, 0.35], ["Ga", 0.2492, 0.502, 0.3529], ["Al", 0.5008, 0.2509, 0.3512], ["Ga", 0.7435, 0.9931, 0.3528], ["Al", 0.5014, 0.7503, 0.3553], ["Ga", 0.7444, 0.5034, 0.3515], ["As", 0.1246, 0.125, 0.3076], ["As", 0.3754, 0.375, 0.3076], ["As", 0.1246, 0.625, 0.3076], ["As", 0.3754, 0.875, 0.3076], ["As", 0.6246, 0.125, 0.3076], ["As", 0.8754, 0.375, 0.3076], ["As", 0.6246, 0.625, 0.3076], ["As", 0.8754, 0.875, 0.3076], ["Al", 0.0, 0.0, 0.2636], ["Ga", 0.25, 0.25, 0.2636], ["Al", 0.0, 0.5, 0.2636], ["Ga", 0.25, 0.75, 0.2636], ["Al", 0.5, 0.0, 0.2636], ["Ga", 0.75, 0.25, 0.2636], ["Al", 0.5, 0.5, 0.2636], ["Ga", 0.75, 0.75, 0.2636], ["As", 0.1246, 0.375, 0.2197], ["As", 0.3754, 0.125, 0.2197], ["As", 0.1246, 0.875, 0.2197], ["As", 0.3754, 0.625, 0.2197], ["As", 0.6246, 0.375, 0.2197], ["As", 0.8754, 0.125, 0.2197], ["As", 0.6246, 0.875, 0.2197], ["As", 0.8754, 0.625, 0.2197], ["Al", 0.0, 0.25, 0.1758], ["Ga", 0.25, 0.0, 0.1758], ["Al", 0.0, 0.75, 0.1758], ["Ga", 0.25, 0.5, 0.1758], ["Al", 0.5, 0.25, 0.1758], ["Ga", 0.75, 0.0, 0.1758], ["Al", 0.5, 0.75, 0.1758], ["Ga", 0.75, 0.5, 0.1758], ["As", 0.1246, 0.125, 0.1318], ["As", 0.3754, 0.375, 0.1318], ["As", 0.1246, 0.625, 0.1318], ["As", 0.3754, 0.875, 0.1318], ["As", 0.6246, 0.125, 0.1318], ["As", 0.8754, 0.375, 0.1318], ["As", 0.6246, 0.625, 0.1318], ["As", 0.8754, 0.875, 0.1318], ["Al", 0.0079, 0.9937, 0.0871], ["Ga", 0.2499, 0.2506, 0.0858], ["Al", 0.0047, 0.497, 0.0875], ["Ga", 0.2518, 0.7496, 0.0849], ["Al", 0.4976, 0.0014, 0.0856], ["Ga", 0.7508, 0.2479, 0.0895], ["Al", 0.5004, 0.497, 0.09], ["Ga", 0.753, 0.7492, 0.0889], ["As", 0.1258, 0.3775, 0.0402], ["As", 0.3729, 0.1264, 0.0389], ["As", 0.1185, 0.867, 0.0371], ["As", 0.3907, 0.6228, 0.0445], ["As", 0.6127, 0.3612, 0.0465], ["As", 0.8904, 0.1358, 0.0468], ["As", 0.6328, 0.8772, 0.0437], ["As", 0.8815, 0.6254, 0.0452], ["Al", 0.0257, 0.227, 0.9954], ["Ga", 0.2273, 0.0181, 0.9955], ["Al", 0.9625, 0.7631, 0.9917], ["Ga", 0.2642, 0.504, 0.9977], ["Al", 0.4727, 0.2773, 0.9946], ["Ga", 0.7785, 0.9981, 0.0069], ["Al", 0.5561, 0.7106, 0.0032], ["Ga", 0.7453, 0.49, 0.0119], ["O", 0.8254, 0.3259, 0.8088], ["O", 0.168, 0.7736, 0.4891], ["O", 0.9852, 0.6723, 0.9499], ["Ga", 0.6841, 0.0829, 0.7628], ["O", 0.3385, 0.2379, 0.797], ["O", 0.2256, 0.2603, 0.7075], ["Ga", 0.6796, 0.4838, 0.6373], ["Hf", 0.5478, 0.2875, 0.8916], ["Ga", 0.955, 0.6275, 0.856], ["Ga", 0.2083, 0.3968, 0.514], ["Ga", 0.5956, 0.1937, 0.617], ["O", 0.001, 0.9763, 0.6319], ["O", 0.6122, 0.6693, 0.8852], ["O", 0.2073, 0.0009, 0.5535], ["O", 0.1841, 0.3885, 0.776], ["Ga", 0.9488, 0.5478, 0.6729], ["O", 0.2059, 0.5526, 0.5313], ["O", 0.4695, 0.1438, 0.8649], ["O", 0.4291, 0.7164, 0.8247], ["Ga", 0.3268, 0.6234, 0.5629], ["O", 0.9663, 0.7009, 0.5442], ["O", 0.5672, 0.3962, 0.8358], ["O", 0.668, 0.6177, 0.982], ["O", 0.8912, 0.8789, 0.4647], ["Ga", 0.3851, 0.2221, 0.5428], ["O", 0.0417, 0.208, 0.7764], ["Ga", 0.8112, 0.1978, 0.8447], ["O", 0.7345, 0.1316, 0.708], ["Hf", 0.5839, 0.4599, 0.5375], ["Hf", 0.1282, 0.136, 0.5131], ["O", 0.198, 0.8382, 0.6608], ["O", 0.5291, 0.0348, 0.7717], ["Ga", 0.5877, 0.5454, 0.7191], ["O", 0.7437, 0.4383, 0.506], ["O", 0.1096, 0.6051, 0.8743], ["O", 0.0177, 0.1292, 0.5652], ["Hf", 0.835, 0.5643, 0.5358], ["O", 0.7114, 0.0863, 0.623], ["O", 0.8718, 0.6207, 0.7165], ["O", 0.6961, 0.5626, 0.5729], ["O", 0.8296, 0.9257, 0.5551], ["O", 0.4402, 0.5042, 0.5747], ["Hf", 0.286, 0.4446, 0.7228], ["O", 0.5373, 0.233, 0.9487], ["O", 0.3304, 0.5231, 0.8229], ["Ga", 0.1145, 0.5951, 0.9322], ["O", 0.077, 0.3071, 0.4973], ["Ga", 0.2863, 0.3476, 0.9266], ["O", 0.7689, 0.4079, 0.9601], ["O", 0.2283, 0.8287, 0.8825], ["O", 0.5721, 0.4627, 0.9105], ["Ga", 0.2841, 0.3699, 0.8297], ["O", 0.9905, 0.5403, 0.4847], ["O", 0.0642, 0.8979, 0.7213], ["Ga", 0.1154, 0.0453, 0.6008], ["O", 0.7484, 0.9025, 0.8854], ["O", 0.3382, 0.3892, 0.6614], ["Hf", 0.3369, 0.0248, 0.8882], ["O", 0.773, 0.0864, 0.9554], ["O", 0.2322, 0.6621, 0.9664], ["Hf", 0.2536, 0.9275, 0.7131], ["Hf", 0.7111, 0.5571, 0.9231], ["Ga", 0.2717, 0.8749, 0.5212], ["O", 0.1139, 0.1183, 0.9729], ["O", 0.769, 0.1969, 0.5467], ["O", 0.1458, 0.3297, 0.8573], ["O", 0.9778, 0.1193, 0.7047], ["O", 0.301, 0.1706, 0.4934], ["O", 0.9346, 0.1198, 0.4927], ["Ga", 0.0875, 0.6487, 0.5101], ["Hf", 0.3383, 0.7775, 0.9345], ["O", 0.0379, 0.4173, 0.6839], ["O", 0.9713, 0.9707, 0.8031], ["Ga", 0.5991, 0.8317, 0.8788], ["O", 0.6215, 0.2502, 0.7635], ["O", 0.9387, 0.7904, 0.854], ["Ga", 0.848, 0.9618, 0.9249], ["O", 0.8403, 0.5532, 0.884], ["Hf", 0.4806, 0.5519, 0.8618], ["Hf", 0.082, 0.1599, 0.9038], ["Ga", 0.8447, 0.338, 0.6026], ["O", 0.3733, 0.8377, 0.7412], ["O", 0.4501, 0.4747, 0.7356], ["Ga", 0.4396, 0.1174, 0.8085], ["Ga", 0.6382, 0.2685, 0.7069], ["Hf", 0.8784, 0.3009, 0.5007], ["O", 0.1699, 0.4467, 0.9459], ["O", 0.118, 0.0206, 0.4699], ["O", 0.4389, 0.1759, 0.5967], ["Ga", 0.0287, 0.0351, 0.754], ["O", 0.286, 0.61, 0.6192], ["O", 0.3674, 0.3804, 0.9768], ["Hf", 0.0845, 0.8992, 0.8475], ["O", 0.029, 0.6822, 0.6543], ["Ga", 0.2045, 0.2125, 0.7637], ["Hf", 0.7741, 0.7827, 0.7243], ["Hf", 0.0157, 0.3429, 0.8147], ["Hf", 0.465, 0.8613, 0.7921], ["O", 0.7317, 0.2208, 0.4706], ["Ga", 0.6348, 0.1687, 0.5099], ["O", 0.5392, 0.0492, 0.4977], ["O", 0.6948, 0.5174, 0.7695], ["O", 0.4863, 0.7664, 0.9618], ["O", 0.7541, 0.9318, 0.7566], ["O", 0.547, 0.561, 0.6544], ["O", 0.197, 0.0501, 0.7559], ["Hf", 0.8399, 0.0598, 0.6622], ["O", 0.9601, 0.2532, 0.946], ["O", 0.3509, 0.774, 0.5529], ["O", 0.8245, 0.7365, 0.7837], ["O", 0.8441, 0.4883, 0.633], ["O", 0.6724, 0.3414, 0.6049], ["O", 0.6262, 0.8505, 0.8216], ["O", 0.254, 0.304, 0.5571], ["O", 0.2626, 0.1891, 0.9159], ["Hf", 0.8062, 0.8884, 0.8194], ["O", 0.2317, 0.5943, 0.7051], ["O", 0.3575, 0.6333, 0.8959], ["O", 0.46, 0.8931, 0.8956], ["O", 0.9869, 0.0022, 0.9003], ["Ga", 0.8457, 0.5775, 0.772], ["O", 0.3817, 0.3789, 0.8812], ["O", 0.8455, 0.8805, 0.6772], ["Hf", 0.2542, 0.6816, 0.8419], ["O", 0.5258, 0.225, 0.6689], ["O", 0.9114, 0.2278, 0.6371], ["O", 0.7253, 0.2466, 0.8904], ["O", 0.1732, 0.0532, 0.8625], ["O", 0.8665, 0.8804, 0.9758], ["O", 0.339, 0.0504, 0.6823], ["O", 0.2922, 0.9551, 0.9471], ["Hf", 0.3459, 0.2018, 0.6553], ["Ga", 0.797, 0.251, 0.9429], ["O", 0.7736, 0.6994, 0.496], ["Ga", 0.8732, 0.0722, 0.5472], ["O", 0.3658, 0.9736, 0.8243], ["O", 0.6823, 0.4189, 0.6933], ["O", 0.531, 0.2872, 0.5282], ["O", 0.7518, 0.0745, 0.8169], ["O", 0.157, 0.7857, 0.808], ["Ga", 0.1951, 0.6769, 0.6592], ["Ga", 0.4088, 0.5074, 0.6323], ["O", 0.9125, 0.4006, 0.5559], ["O", 0.6252, 0.7043, 0.7196], ["O", 0.8834, 0.3625, 0.442], ["O", 0.9623, 0.5262, 0.8071], ["Ga", 0.0184, 0.8488, 0.6685], ["O", 0.1743, 0.1714, 0.6324], ["O", 0.9628, 0.2201, 0.8603], ["Hf", 0.059, 0.2487, 0.6744], ["Ga", 0.8716, 0.8184, 0.5184], ["Ga", 0.6738, 0.3762, 0.7949], ["O", 0.3255, 0.3981, 0.4683], ["O", 0.3528, 0.8962, 0.4695], ["O", 0.5128, 0.5428, 0.4926]]}, "definitions": "The barrier for holes is the channel's valence edge less the insulator's, and that for electrons is the insulator's conduction edge less the channel's. By our own rule, the glass's valence edge passes over one filled level for every 20 anions, which in oxides usually puts it 0.2 to 0.7 eV under the highest, and with nitrogen can put it further. Its conduction edge passes over up to as many empty levels that are spread over fewer than ten atoms.", "run_times": ["r²SCAN and HSE06 on the channel's crystal in our DFT code (8 atoms): 41 s on 16 vCPUs (AMD EPYC).", "melt, quench and vibrations of the glass with PET-MAD, 6 runs (108 atoms): 5,828 to 6,264 s each on 4 vCPUs (AMD EPYC).", "r²SCAN relaxation of the glass in our DFT code, 6 runs (108 atoms): 236 to 1,474 s each on 16 vCPUs (AMD EPYC, Intel Xeon).", "levels of the glass in our DFT code, once with HSE06 and twice with dielectric-dependent PBE0, 6 runs (108 atoms): 441 to 980 s each on 16 vCPUs (AMD EPYC, Intel Xeon).", "melt and quench of the insulator on the channel with PET-MAD, 10 runs (243 atoms): 698 to 1,610 s each on 16 vCPUs (AMD EPYC, Intel Xeon).", "r²SCAN relaxation of the stack in our DFT code, 10 runs (243 atoms): 259 to 1,030 s each on 16 vCPUs (AMD EPYC, Intel Xeon)."]}